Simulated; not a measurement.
{"formula": "Pd2ZrGa", "space_group": "Fm-3m", "property": "relaxed structure and ground state", "method": {"name": "r²SCAN-L", "program": "VASP 6.6.1", "in_general": "The crystal is relaxed with density functional theory in VASP, a plane-wave PAW code, using r²SCAN-L, a meta-GGA functional that takes the density's Laplacian in place of the orbitals' kinetic energy, with spin. DFT starts from a learned potential's guess (PET-MAD or PET-OMat) where that lies near the starting structure, and from the starting structure too where the guess goes far. A few collinear magnetic orders are tried wherever a moment survives, and the relaxation keeps the starting symmetry unless such an order lowers it. All this is at 0 K, for perfectly ordered crystals, without zero-point energy, spin–orbit coupling, a Hubbard U or long-range dispersion forces. VASP gives the energies, forces and stresses, and our own optimiser moves the atoms and the cell, with the stress corrected for the finite cutoff. With moments it converges badly in VASP at these settings. In our tests on 16 small magnets a tenth of its runs failed, and only four crystals had a result after four or more hours on 16 CPUs. Four elements that it doesn't take here converged in it to energies that seem too low by over 0.1 eV per atom, and a compound could do the same.", "caveats": ["In our tests this functional took one or more elements, which it isn't run on, to energies that seem too low by over 0.1 eV per atom. A compound could do the same."]}, "structure": {"cell": {"a": 6.444}, "sites": [["Pd", "8c", 0.25, 0.25, 0.25], ["Zr", "4a", 0, 0, 0], ["Ga", "4b", 0.5, 0.5, 0.5]], "relaxed_in": "r²SCAN-L", "starting_structure": "a calculated one from the Materials Cloud three-dimensional crystals database, as copied in the data set Massive Atomic Diversity", "before_relaxation": {"space_group": "Fm-3m", "cell": {"a": 6.366}, "sites": [["Pd", "8c", 0.25, 0.25, 0.25], ["Zr", "4a", 0, 0, 0], ["Ga", "4b", 0.5, 0.5, 0.5]]}}, "values": {"volume_Å3_per_atom": 16.73, "density_g_per_cm3": 9.28, "formation_energy_eV_per_atom": -0.681, "band_gap_eV": 0.0, "magnetic_order": "none"}, "notes_on_the_results": {"notes": ["Relaxed Pd₂ZrGa: space group Fm-3m, 4 atoms in the primitive cell, 16.73 Å³ per atom, 9.28 g/cm³", "Neighbours: Pd has 4 Ga at 2.79 Å, 4 Zr at 2.79 Å and 6 Pd at 3.22 Å. Zr has 8 Pd at 2.79 Å and 6 Ga at 3.22 Å. Ga has 8 Pd at 2.79 Å and 6 Zr at 3.22 Å.", "Formation energy: −0.681 eV per atom, from fcc Pd (space group Fm-3m, ferromagnetic in r²SCAN-L, unlike the real metal), hcp Zr (space group P6_3/mmc) and α-Ga (space group Cmce).", "Magnetism: no moments. No lower state came from starting with parallel spins.", "Band gap (r²SCAN-L): none, so it is a metal. The density of states at the Fermi level, averaged over about 0.1 eV, is 0.69 per eV per atom."]}, "run_times": {"this_calculation": ["VASP, r²SCAN-L single point, 3 runs (4 atoms, light settings): from 61 s (7×7×7 k-mesh) to 2.2 min (7×7×7 k-mesh, spin-polarised) on 4 vCPUs (AMD EPYC), summing to 4.5 min.", "The learned potential PET-OMat, finite-difference Hessian to precondition DFT's relaxation, 2 runs (4 atoms): 7 to 9 s each on 4 vCPUs (Intel Xeon).", "VASP, r²SCAN-L relaxation (4 atoms, 7×7×7 k-mesh, 3 steps): 3.3 min on 4 vCPUs (AMD EPYC).", "VASP, r²SCAN-L relaxation (4 atoms, 12×12×12 k-mesh, 3 steps): 3.9 min on 16 vCPUs (Intel Xeon).", "VASP, r²SCAN-L single point with band energies (4 atoms, 9×9×9 k-mesh, bands at 72 k-points): 2.8 min on 4 vCPUs (AMD EPYC).", "Together these used 1.8 vCPU-hours."]}}